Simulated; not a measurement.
{"material": "amorphous Hf₀.₅In₀.₅O₁.₅N₀.₁₇ on GaN", "family": "amorphous insulators on GaN and silicon carbide", "design": {"channel": "GaN", "host": "Hf", "guest": "In", "share": 0.5, "nitrogen": 0.1}, "what": "one periodic stack of amorphous Hf₀.₅In₀.₅O₁.₅N₀.₁₇ and GaN(0001), with two interfaces", "formula": "Ga120Hf22In22H18N128O74", "method": "Quenched from the melt with the learned potential PET-MAD, and partly relaxed in r²SCAN with the channel's inner planes held. The barriers use this stack's line-up, HSE06 edges for the channel, and dielectric-dependent PBE0 edges for the vibrating glass. The channel is two mirrored halves, whose backs are capped with hydrogen and face each other across a gap.", "check_against_measurements": {"summary": "Barriers for holes were compared with 18 photoemission values from three groups, mostly of simple oxides on GaN. A change of insulator within one group's values was 0.63 eV off, against 1.03 eV for predicting no change, but among the metal oxides alone it was hardly better than predicting no change. Barriers for electrons failed the same check (1.6 eV off, no better than no change), and oxynitrides, the interface's own dipole and the other properties are unchecked.", "properties": {"barrier for holes": {"bar": "missed, with an error in a change of 0.63 eV, where 0.5 was allowed and predicting no change gives 1.03", "least_change_taken_as_resolved": "0.65 eV"}}, "failed": {"barrier for electrons": "an error in a change of 1.63 eV, against a bar of 0.50 and 1.60 for predicting no change"}}, "known_limit": "Against 12 measured cases on GaN and SiC, ten of this method's conduction edges were within about 0.8 eV, as often high as low. MgO's was about 3 eV too low, and that of an oxide of Al and Ti 1.5 eV too high. So a change in the barrier for electrons between insulators was no better than predicting none.", "caveats": ["By our own rule, a cell is partly crystallised if its cations' strongest Bragg peak is over half a perfect crystal's. Glassy ones have 0.15 to 0.4 of it, and some lie between.", "The hybrid's gaps of these glasses can miss those of real films by about 2 eV either way. Silica's is 9.9 eV against a measured 8.9 (Afanas'ev and Stesmans, 2000), and MgO's barriers on GaN are 2.3 eV for holes and 0.1 for electrons, against a measured 1.2 and 2.8 (Supardan and colleagues, 2019)."], "against_photoemission": "This very pair wasn't compared. In the check's HfO₂ on GaN, the barrier for holes is 0.31 eV above the median of 2 series of measurements (whose values span 1.3 eV). Nitrogen moves the valence edge, and this design may miss by another amount.", "quench_ps": 13.8, "partly_crystallised": false, "strongest_bragg_peak_of_the_cations": 0.373, "barriers_ev": {"electrons": -0.508, "holes": 0.959}, "r2scan_gap_at_one_k_point_ev": 2.008, "largest_force_left_ev_angstrom": 0.055, "structure_from_learned_potential": {"lattice_angstrom": [[9.567, 5.524, 0.0], [-9.567, 5.524, 0.0], [0.0, 0.0, 47.365]], "sites_fractional": [["Ga", 0.9992, 0.5009, 0.5912], ["Ga", 0.1649, 0.8333, 0.5926], ["Ga", 0.0022, 0.9964, 0.5931], ["Ga", 0.1622, 0.3323, 0.5939], ["Ga", 0.3324, 0.6659, 0.59], ["Ga", 0.3323, 0.1661, 0.5928], ["Ga", 0.4947, 0.4963, 0.5928], ["Ga", 0.6682, 0.8316, 0.5948], ["Ga", 0.4979, 0.9963, 0.5908], ["Ga", 0.6642, 0.3285, 0.5925], ["Ga", 0.8318, 0.6642, 0.5941], ["Ga", 0.8323, 0.1623, 0.5914], ["N", 0.1649, 0.6677, 0.5781], ["N", 0.3308, 0.9994, 0.5788], ["N", 0.1658, 0.1672, 0.5799], ["N", 0.3288, 0.4958, 0.579], ["N", 0.5025, 0.832, 0.5784], ["N", 0.4985, 0.331, 0.5788], ["N", 0.6633, 0.663, 0.5798], ["N", 0.8354, 0.9966, 0.5793], ["N", 0.6663, 0.1639, 0.5786], ["N", 0.8302, 0.496, 0.5792], ["N", 0.9978, 0.8297, 0.579], ["N", 0.999, 0.3327, 0.5788], ["Ga", 0.1662, 0.6672, 0.5372], ["Ga", 0.3326, 0.9999, 0.5376], ["Ga", 0.1664, 0.1668, 0.5382], ["Ga", 0.3327, 0.4987, 0.5377], ["Ga", 0.5014, 0.8334, 0.5375], ["Ga", 0.4999, 0.3331, 0.5378], ["Ga", 0.6664, 0.6664, 0.5385], ["Ga", 0.8334, 0.9988, 0.538], ["Ga", 0.667, 0.1669, 0.5375], ["Ga", 0.8326, 0.4997, 0.5379], ["Ga", 0.9994, 0.8325, 0.5379], ["Ga", 0.0004, 0.3333, 0.5376], ["N", 0.0, 0.5, 0.524], ["N", 0.1667, 0.8333, 0.524], ["N", 0.0, 0.0, 0.524], ["N", 0.1667, 0.3333, 0.524], ["N", 0.3333, 0.6667, 0.524], ["N", 0.3333, 0.1667, 0.524], ["N", 0.5, 0.5, 0.524], ["N", 0.6667, 0.8333, 0.524], ["N", 0.5, 0.0, 0.524], ["N", 0.6667, 0.3333, 0.524], ["N", 0.8333, 0.6667, 0.524], ["N", 0.8333, 0.1667, 0.524], ["Ga", 0.0, 0.5, 0.4827], ["Ga", 0.1667, 0.8333, 0.4827], ["Ga", 0.0, 0.0, 0.4827], ["Ga", 0.1667, 0.3333, 0.4827], ["Ga", 0.3333, 0.6667, 0.4827], ["Ga", 0.3333, 0.1667, 0.4827], ["Ga", 0.5, 0.5, 0.4827], ["Ga", 0.6667, 0.8333, 0.4827], ["Ga", 0.5, 0.0, 0.4827], ["Ga", 0.6667, 0.3333, 0.4827], ["Ga", 0.8333, 0.6667, 0.4827], ["Ga", 0.8333, 0.1667, 0.4827], ["N", 0.1667, 0.6667, 0.4692], ["N", 0.3333, 1.0, 0.4692], ["N", 0.1667, 0.1667, 0.4692], ["N", 0.3333, 0.5, 0.4692], ["N", 0.5, 0.8333, 0.4692], ["N", 0.5, 0.3333, 0.4692], ["N", 0.6667, 0.6667, 0.4692], ["N", 0.8333, 1.0, 0.4692], ["N", 0.6667, 0.1667, 0.4692], ["N", 0.8333, 0.5, 0.4692], ["N", 0.0, 0.8333, 0.4692], ["N", 1.0, 0.3333, 0.4692], ["Ga", 0.1667, 0.6667, 0.4279], ["Ga", 0.3333, 1.0, 0.4279], ["Ga", 0.1667, 0.1667, 0.4279], ["Ga", 0.3333, 0.5, 0.4279], ["Ga", 0.5, 0.8333, 0.4279], ["Ga", 0.5, 0.3333, 0.4279], ["Ga", 0.6667, 0.6667, 0.4279], ["Ga", 0.8333, 1.0, 0.4279], ["Ga", 0.6667, 0.1667, 0.4279], ["Ga", 0.8333, 0.5, 0.4279], ["Ga", 0.0, 0.8333, 0.4279], ["Ga", 1.0, 0.3333, 0.4279], ["N", 0.0, 0.5, 0.4144], ["N", 0.1667, 0.8333, 0.4144], ["N", 0.0, 0.0, 0.4144], ["N", 0.1667, 0.3333, 0.4144], ["N", 0.3333, 0.6667, 0.4144], ["N", 0.3333, 0.1667, 0.4144], ["N", 0.5, 0.5, 0.4144], ["N", 0.6667, 0.8333, 0.4144], ["N", 0.5, 0.0, 0.4144], ["N", 0.6667, 0.3333, 0.4144], ["N", 0.8333, 0.6667, 0.4144], ["N", 0.8333, 0.1667, 0.4144], ["Ga", 0.0, 0.5, 0.373], ["Ga", 0.1667, 0.8333, 0.373], ["Ga", 0.0, 0.0, 0.373], ["Ga", 0.1667, 0.3333, 0.373], ["Ga", 0.3333, 0.6667, 0.373], ["Ga", 0.3333, 0.1667, 0.373], ["Ga", 0.5, 0.5, 0.373], ["Ga", 0.6667, 0.8333, 0.373], ["Ga", 0.5, 0.0, 0.373], ["Ga", 0.6667, 0.3333, 0.373], ["Ga", 0.8333, 0.6667, 0.373], ["Ga", 0.8333, 0.1667, 0.373], ["N", 0.1667, 0.6667, 0.3595], ["N", 0.3333, 1.0, 0.3595], ["N", 0.1667, 0.1667, 0.3595], ["N", 0.3333, 0.5, 0.3595], ["N", 0.5, 0.8333, 0.3595], ["N", 0.5, 0.3333, 0.3595], ["N", 0.6667, 0.6667, 0.3595], ["N", 0.8333, 1.0, 0.3595], ["N", 0.6667, 0.1667, 0.3595], ["N", 0.8333, 0.5, 0.3595], ["N", 0.0, 0.8333, 0.3595], ["N", 1.0, 0.3333, 0.3595], ["H", 0.3333, 1.0, 0.338], ["H", 0.1667, 0.1667, 0.338], ["H", 0.3333, 0.5, 0.338], ["H", 0.5, 0.8333, 0.338], ["H", 0.6667, 0.6667, 0.338], ["H", 0.6667, 0.1667, 0.338], ["H", 0.8333, 0.5, 0.338], ["H", 0.0, 0.8333, 0.338], ["H", 1.0, 0.3333, 0.338], ["Ga", 0.0011, 0.4979, 0.9984], ["Ga", 0.1627, 0.8315, 0.9989], ["Ga", 0.9973, 0.9967, 0.9982], ["Ga", 0.1649, 0.3334, 0.9988], ["Ga", 0.3326, 0.6662, 0.0037], ["Ga", 0.3273, 0.1636, 0.0008], ["Ga", 0.4962, 0.4932, 0.0008], ["Ga", 0.6629, 0.8312, 0.9983], ["Ga", 0.4978, 0.9984, 0.002], ["Ga", 0.6664, 0.332, 0.0007], ["Ga", 0.8304, 0.6649, 0.9987], ["Ga", 0.8318, 0.1649, 0.0003], ["N", 0.1622, 0.6652, 0.0137], ["N", 0.329, 0.9966, 0.0138], ["N", 0.1621, 0.1659, 0.013], ["N", 0.331, 0.4958, 0.0141], ["N", 0.5017, 0.8344, 0.0143], ["N", 0.4977, 0.3278, 0.0141], ["N", 0.6642, 0.6652, 0.0128], ["N", 0.8301, 0.9958, 0.0125], ["N", 0.6657, 0.165, 0.0142], ["N", 0.8341, 0.4998, 0.0124], ["N", 0.9953, 0.8309, 0.0131], ["N", 0.9994, 0.3332, 0.0133], ["Ga", 0.1649, 0.6666, 0.0547], ["Ga", 0.3322, 0.9992, 0.0548], ["Ga", 0.1656, 0.1666, 0.0543], ["Ga", 0.3328, 0.4984, 0.0551], ["Ga", 0.5015, 0.834, 0.0553], ["Ga", 0.4998, 0.3324, 0.055], ["Ga", 0.6669, 0.6671, 0.0542], ["Ga", 0.8331, 0.9991, 0.054], ["Ga", 0.6671, 0.1667, 0.0551], ["Ga", 0.8341, 0.5005, 0.0541], ["Ga", 0.9993, 0.8332, 0.0542], ["Ga", 0.0004, 0.3339, 0.0544], ["N", 0.0, 0.5, 0.0683], ["N", 0.1667, 0.8333, 0.0683], ["N", 0.0, 0.0, 0.0683], ["N", 0.1667, 0.3333, 0.0683], ["N", 0.3333, 0.6667, 0.0683], ["N", 0.3333, 0.1667, 0.0683], ["N", 0.5, 0.5, 0.0683], ["N", 0.6667, 0.8333, 0.0683], ["N", 0.5, 0.0, 0.0683], ["N", 0.6667, 0.3333, 0.0683], ["N", 0.8333, 0.6667, 0.0683], ["N", 0.8333, 0.1667, 0.0683], ["Ga", 0.0, 0.5, 0.1097], ["Ga", 0.1667, 0.8333, 0.1097], ["Ga", 0.0, 0.0, 0.1097], ["Ga", 0.1667, 0.3333, 0.1097], ["Ga", 0.3333, 0.6667, 0.1097], ["Ga", 0.3333, 0.1667, 0.1097], ["Ga", 0.5, 0.5, 0.1097], ["Ga", 0.6667, 0.8333, 0.1097], ["Ga", 0.5, 0.0, 0.1097], ["Ga", 0.6667, 0.3333, 0.1097], ["Ga", 0.8333, 0.6667, 0.1097], ["Ga", 0.8333, 0.1667, 0.1097], ["N", 0.1667, 0.6667, 0.1232], ["N", 0.3333, 1.0, 0.1232], ["N", 0.1667, 0.1667, 0.1232], ["N", 0.3333, 0.5, 0.1232], ["N", 0.5, 0.8333, 0.1232], ["N", 0.5, 0.3333, 0.1232], ["N", 0.6667, 0.6667, 0.1232], ["N", 0.8333, 1.0, 0.1232], ["N", 0.6667, 0.1667, 0.1232], ["N", 0.8333, 0.5, 0.1232], ["N", 0.0, 0.8333, 0.1232], ["N", 1.0, 0.3333, 0.1232], ["Ga", 0.1667, 0.6667, 0.1645], ["Ga", 0.3333, 1.0, 0.1645], ["Ga", 0.1667, 0.1667, 0.1645], ["Ga", 0.3333, 0.5, 0.1645], ["Ga", 0.5, 0.8333, 0.1645], ["Ga", 0.5, 0.3333, 0.1645], ["Ga", 0.6667, 0.6667, 0.1645], ["Ga", 0.8333, 1.0, 0.1645], ["Ga", 0.6667, 0.1667, 0.1645], ["Ga", 0.8333, 0.5, 0.1645], ["Ga", 0.0, 0.8333, 0.1645], ["Ga", 1.0, 0.3333, 0.1645], ["N", 0.0, 0.5, 0.178], ["N", 0.1667, 0.8333, 0.178], ["N", 0.0, 0.0, 0.178], ["N", 0.1667, 0.3333, 0.178], ["N", 0.3333, 0.6667, 0.178], ["N", 0.3333, 0.1667, 0.178], ["N", 0.5, 0.5, 0.178], ["N", 0.6667, 0.8333, 0.178], ["N", 0.5, 0.0, 0.178], ["N", 0.6667, 0.3333, 0.178], ["N", 0.8333, 0.6667, 0.178], ["N", 0.8333, 0.1667, 0.178], ["Ga", 0.0, 0.5, 0.2193], ["Ga", 0.1667, 0.8333, 0.2193], ["Ga", 0.0, 0.0, 0.2193], ["Ga", 0.1667, 0.3333, 0.2193], ["Ga", 0.3333, 0.6667, 0.2193], ["Ga", 0.3333, 0.1667, 0.2193], ["Ga", 0.5, 0.5, 0.2193], ["Ga", 0.6667, 0.8333, 0.2193], ["Ga", 0.5, 0.0, 0.2193], ["Ga", 0.6667, 0.3333, 0.2193], ["Ga", 0.8333, 0.6667, 0.2193], ["Ga", 0.8333, 0.1667, 0.2193], ["N", 0.1667, 0.6667, 0.2328], ["N", 0.3333, 1.0, 0.2328], ["N", 0.1667, 0.1667, 0.2328], ["N", 0.3333, 0.5, 0.2328], ["N", 0.5, 0.8333, 0.2328], ["N", 0.5, 0.3333, 0.2328], ["N", 0.6667, 0.6667, 0.2328], ["N", 0.8333, 1.0, 0.2328], ["N", 0.6667, 0.1667, 0.2328], ["N", 0.8333, 0.5, 0.2328], ["N", 0.0, 0.8333, 0.2328], ["N", 1.0, 0.3333, 0.2328], ["H", 0.3333, 1.0, 0.2544], ["H", 0.1667, 0.1667, 0.2544], ["H", 0.3333, 0.5, 0.2544], ["H", 0.5, 0.8333, 0.2544], ["H", 0.6667, 0.6667, 0.2544], ["H", 0.6667, 0.1667, 0.2544], ["H", 0.8333, 0.5, 0.2544], ["H", 0.0, 0.8333, 0.2544], ["H", 1.0, 0.3333, 0.2544], ["In", 0.5069, 0.8313, 0.6515], ["O", 0.4313, 0.795, 0.7441], ["Hf", 0.2351, 0.5265, 0.935], ["O", 0.1738, 0.3937, 0.7914], ["Hf", 0.1792, 0.6768, 0.6536], ["N", 0.8729, 0.3719, 0.7374], ["O", 0.1222, 0.499, 0.6808], ["Hf", 0.2833, 0.3224, 0.7672], ["O", 0.6615, 0.3113, 0.9617], ["O", 0.4174, 0.6854, 0.8528], ["O", 0.0581, 0.716, 0.6822], ["O", 0.9296, 0.6505, 0.7319], ["In", 0.9876, 0.654, 0.9367], ["In", 0.7429, 0.0095, 0.8824], ["In", 0.6898, 0.2011, 0.8174], ["In", 0.4903, 0.5817, 0.8778], ["Hf", 0.6073, 0.5991, 0.7769], ["O", 0.8146, 0.3568, 0.8494], ["Hf", 0.4984, 0.4121, 0.7143], ["O", 0.2486, 0.7115, 0.9186], ["O", 0.6139, 0.0141, 0.7932], ["O", 0.3096, 0.9314, 0.7943], ["In", 0.2465, 0.5066, 0.8306], ["O", 0.8332, 0.6528, 0.6322], ["O", 0.6375, 0.8068, 0.9584], ["O", 0.3296, 0.165, 0.6326], ["O", 0.5612, 0.1206, 0.7378], ["In", 0.8178, 0.3074, 0.9352], ["O", 0.3236, 0.1515, 0.9617], ["N", 0.9315, 0.9036, 0.6914], ["O", 0.0845, 0.5691, 0.8497], ["O", 0.5516, 0.949, 0.9019], ["Hf", 0.4029, 0.2778, 0.8268], ["O", 0.2728, 0.9207, 0.7434], ["In", 0.4635, 0.8274, 0.9372], ["O", 0.3104, 0.0019, 0.6779], ["N", 0.6778, 0.6098, 0.8978], ["O", 0.3709, 0.4146, 0.8504], ["Hf", 0.7468, 0.1898, 0.713], ["O", 0.8128, 0.6537, 0.9588], ["Hf", 0.3035, 0.3137, 0.6571], ["N", 0.8843, 0.2001, 0.9028], ["O", 0.5161, 0.2464, 0.8576], ["Hf", 0.9178, 0.5572, 0.8255], ["O", 0.5925, 0.0876, 0.6836], ["O", 0.5295, 0.2259, 0.8], ["O", 0.3593, 0.4472, 0.6916], ["O", 0.439, 0.6118, 0.9198], ["O", 0.9021, 0.1658, 0.6844], ["O", 0.3101, 0.6883, 0.8015], ["In", 0.6597, 0.5001, 0.6499], ["In", 0.8498, 0.986, 0.6542], ["O", 0.5053, 0.4789, 0.9625], ["In", 0.0673, 0.1276, 0.8674], ["O", 0.3274, 0.6782, 0.6284], ["O", 0.4887, 0.9969, 0.6296], ["N", 0.0295, 0.7927, 0.9015], ["Hf", 0.9775, 0.3711, 0.8758], ["Hf", 0.4833, 0.1558, 0.9431], ["O", 0.0661, 0.3005, 0.8482], ["O", 0.0335, 0.6375, 0.785], ["O", 0.2756, 0.1654, 0.79], ["O", 0.2236, 0.1167, 0.8441], ["Hf", 0.8162, 0.7273, 0.7143], ["Hf", 0.6332, 0.6363, 0.9408], ["In", 0.0186, 0.3685, 0.7648], ["O", 0.1535, 0.3304, 0.6348], ["O", 0.4699, 0.4656, 0.6317], ["Hf", 0.8332, 0.5051, 0.7634], ["O", 0.6035, 0.7588, 0.7946], ["In", 0.007, 0.0998, 0.7124], ["O", 0.3192, 0.9068, 0.8571], ["Hf", 0.9718, 0.3329, 0.6549], ["Hf", 0.2372, 0.7484, 0.7692], ["O", 0.3351, 0.6714, 0.9657], ["Hf", 0.4798, 0.0647, 0.879], ["In", 0.1934, 0.9344, 0.8266], ["O", 0.8575, 0.3815, 0.7956], ["O", 0.4473, 0.4347, 0.7965], ["In", 0.173, 0.7366, 0.881], ["N", 0.3605, 0.7612, 0.6839], ["O", 0.0173, 0.987, 0.6323], ["O", 0.4259, 0.5102, 0.7448], ["O", 0.3807, 0.2432, 0.7398], ["O", 0.7653, 0.5816, 0.7948], ["O", 0.7768, 0.5702, 0.8501], ["O", 0.1388, 0.828, 0.9606], ["Hf", 0.8714, 0.7553, 0.8733], ["O", 0.1678, 0.1449, 0.6799], ["O", 0.7132, 0.759, 0.7445], ["In", 0.5007, 0.842, 0.8214], ["O", 0.1613, 0.3486, 0.9593], ["O", 0.641, 0.312, 0.6317], ["O", 0.1599, 0.8287, 0.6322], ["O", 0.3502, 0.0367, 0.9115], ["O", 0.8478, 0.373, 0.6825], ["O", 0.0084, 0.7705, 0.8389], ["In", 0.6402, 0.9028, 0.7598], ["In", 0.3415, 0.609, 0.7142], ["N", 0.6743, 0.8319, 0.6348], ["O", 0.003, 0.0037, 0.9594], ["O", 0.0218, 0.5054, 0.6306], ["O", 0.8404, 0.1694, 0.9618], ["O", 0.1023, 0.2471, 0.7437], ["O", 0.006, 0.4946, 0.9581], ["O", 0.67, 0.5781, 0.6913], ["O", 0.7903, 0.0573, 0.7337], ["O", 0.1506, 0.4528, 0.8984], ["O", 0.6154, 0.2346, 0.9079], ["Hf", 0.9968, 0.5359, 0.7069], ["O", 0.6176, 0.0405, 0.8498], ["In", 0.6923, 0.4181, 0.882], ["In", 0.1456, 0.9787, 0.9311], ["Hf", 0.409, 0.1042, 0.766], ["O", 0.1573, 0.5779, 0.7378], ["O", 0.6554, 0.4827, 0.745], ["In", 0.4055, 0.936, 0.7102], ["In", 0.0012, 0.1656, 0.9368], ["Hf", 0.4877, 0.1424, 0.655], ["O", 0.1319, 0.1368, 0.9086], ["Hf", 0.1128, 0.9369, 0.6647], ["N", 0.8678, 0.9348, 0.867], ["O", 0.8523, 0.1691, 0.6302], ["O", 0.4894, 0.3097, 0.678], ["O", 0.8882, 0.4745, 0.9045], ["O", 0.4945, 0.0015, 0.9622]]}, "structure_after_r2scan": {"lattice_angstrom": [[9.567, 5.524, 0.0], [-9.567, 5.524, 0.0], [0.0, 0.0, 47.365]], "sites_fractional": [["Ga", 0.0016, 0.504, 0.5911], ["Ga", 0.1671, 0.8365, 0.5923], ["Ga", 0.0044, 0.9996, 0.5929], ["Ga", 0.1647, 0.3352, 0.5939], ["Ga", 0.3347, 0.669, 0.59], ["Ga", 0.3344, 0.1689, 0.5928], ["Ga", 0.4975, 0.4993, 0.5926], ["Ga", 0.671, 0.8352, 0.5948], ["Ga", 0.5, 0.9995, 0.5908], ["Ga", 0.6663, 0.3315, 0.5923], ["Ga", 0.8345, 0.6675, 0.5939], ["Ga", 0.8347, 0.166, 0.5915], ["N", 0.1673, 0.6707, 0.5781], ["N", 0.3331, 0.0025, 0.5788], ["N", 0.1681, 0.1703, 0.5798], ["N", 0.331, 0.4987, 0.5791], ["N", 0.5047, 0.8351, 0.5785], ["N", 0.5003, 0.3337, 0.5787], ["N", 0.6657, 0.6662, 0.5798], ["N", 0.8377, 0.0002, 0.5793], ["N", 0.6684, 0.1667, 0.5786], ["N", 0.8326, 0.4989, 0.5791], ["N", 0.0001, 0.8329, 0.5789], ["N", 0.0017, 0.3359, 0.5788], ["Ga", 0.1665, 0.6676, 0.5372], ["Ga", 0.3329, 0.0004, 0.5376], ["Ga", 0.1668, 0.1673, 0.5381], ["Ga", 0.3329, 0.499, 0.5377], ["Ga", 0.5017, 0.8339, 0.5375], ["Ga", 0.5, 0.3334, 0.5377], ["Ga", 0.6667, 0.6669, 0.5384], ["Ga", 0.8337, 0.9992, 0.538], ["Ga", 0.6671, 0.1671, 0.5375], ["Ga", 0.8329, 0.5001, 0.5378], ["Ga", 0.9996, 0.8329, 0.5378], ["Ga", 0.0008, 0.3337, 0.5376], ["N", 0.0, 0.5, 0.524], ["N", 0.1667, 0.8333, 0.524], ["N", 0.0, 0.0, 0.524], ["N", 0.1667, 0.3333, 0.524], ["N", 0.3333, 0.6667, 0.524], ["N", 0.3333, 0.1667, 0.524], ["N", 0.5, 0.5, 0.524], ["N", 0.6667, 0.8333, 0.524], ["N", 0.5, 0.0, 0.524], ["N", 0.6667, 0.3333, 0.524], ["N", 0.8333, 0.6667, 0.524], ["N", 0.8333, 0.1667, 0.524], ["Ga", 0.0, 0.5, 0.4827], ["Ga", 0.1667, 0.8333, 0.4827], ["Ga", 0.0, 0.0, 0.4827], ["Ga", 0.1667, 0.3333, 0.4827], ["Ga", 0.3333, 0.6667, 0.4827], ["Ga", 0.3333, 0.1667, 0.4827], ["Ga", 0.5, 0.5, 0.4827], ["Ga", 0.6667, 0.8333, 0.4827], ["Ga", 0.5, 0.0, 0.4827], ["Ga", 0.6667, 0.3333, 0.4827], ["Ga", 0.8333, 0.6667, 0.4827], ["Ga", 0.8333, 0.1667, 0.4827], ["N", 0.1667, 0.6667, 0.4692], ["N", 0.3333, 1.0, 0.4692], ["N", 0.1667, 0.1667, 0.4692], ["N", 0.3333, 0.5, 0.4692], ["N", 0.5, 0.8333, 0.4692], ["N", 0.5, 0.3333, 0.4692], ["N", 0.6667, 0.6667, 0.4692], ["N", 0.8333, 1.0, 0.4692], ["N", 0.6667, 0.1667, 0.4692], ["N", 0.8333, 0.5, 0.4692], ["N", 0.0, 0.8333, 0.4692], ["N", 1.0, 0.3333, 0.4692], ["Ga", 0.1667, 0.6667, 0.4279], ["Ga", 0.3333, 1.0, 0.4279], ["Ga", 0.1667, 0.1667, 0.4279], ["Ga", 0.3333, 0.5, 0.4279], ["Ga", 0.5, 0.8333, 0.4279], ["Ga", 0.5, 0.3333, 0.4279], ["Ga", 0.6667, 0.6667, 0.4279], ["Ga", 0.8333, 1.0, 0.4279], ["Ga", 0.6667, 0.1667, 0.4279], ["Ga", 0.8333, 0.5, 0.4279], ["Ga", 0.0, 0.8333, 0.4279], ["Ga", 1.0, 0.3333, 0.4279], ["N", 0.0, 0.5, 0.4144], ["N", 0.1667, 0.8333, 0.4144], ["N", 0.0, 0.0, 0.4144], ["N", 0.1667, 0.3333, 0.4144], ["N", 0.3333, 0.6667, 0.4144], ["N", 0.3333, 0.1667, 0.4144], ["N", 0.5, 0.5, 0.4144], ["N", 0.6667, 0.8333, 0.4144], ["N", 0.5, 0.0, 0.4144], ["N", 0.6667, 0.3333, 0.4144], ["N", 0.8333, 0.6667, 0.4144], ["N", 0.8333, 0.1667, 0.4144], ["Ga", 0.0, 0.5, 0.373], ["Ga", 0.1667, 0.8333, 0.373], ["Ga", 0.0, 0.0, 0.373], ["Ga", 0.1667, 0.3333, 0.373], ["Ga", 0.3333, 0.6667, 0.373], ["Ga", 0.3333, 0.1667, 0.373], ["Ga", 0.5, 0.5, 0.373], ["Ga", 0.6667, 0.8333, 0.373], ["Ga", 0.5, 0.0, 0.373], ["Ga", 0.6667, 0.3333, 0.373], ["Ga", 0.8333, 0.6667, 0.373], ["Ga", 0.8333, 0.1667, 0.373], ["N", 0.1667, 0.6667, 0.3595], ["N", 0.3333, 1.0, 0.3595], ["N", 0.1667, 0.1667, 0.3595], ["N", 0.3333, 0.5, 0.3595], ["N", 0.5, 0.8333, 0.3595], ["N", 0.5, 0.3333, 0.3595], ["N", 0.6667, 0.6667, 0.3595], ["N", 0.8333, 1.0, 0.3595], ["N", 0.6667, 0.1667, 0.3595], ["N", 0.8333, 0.5, 0.3595], ["N", 0.0, 0.8333, 0.3595], ["N", 1.0, 0.3333, 0.3595], ["H", 0.3333, 1.0, 0.338], ["H", 0.1667, 0.1667, 0.338], ["H", 0.3333, 0.5, 0.338], ["H", 0.5, 0.8333, 0.338], ["H", 0.6667, 0.6667, 0.338], ["H", 0.6667, 0.1667, 0.338], ["H", 0.8333, 0.5, 0.338], ["H", 0.0, 0.8333, 0.338], ["H", 1.0, 0.3333, 0.338], ["Ga", 0.0028, 0.4995, 0.9985], ["Ga", 0.1649, 0.8335, 0.999], ["Ga", 0.9993, 0.9983, 0.998], ["Ga", 0.1669, 0.3354, 0.9988], ["Ga", 0.3342, 0.6677, 0.0035], ["Ga", 0.3295, 0.1654, 0.0007], ["Ga", 0.4983, 0.495, 0.0006], ["Ga", 0.665, 0.8329, 0.9985], ["Ga", 0.4998, 0.0003, 0.0021], ["Ga", 0.6685, 0.3337, 0.0009], ["Ga", 0.833, 0.6667, 0.9989], ["Ga", 0.8339, 0.1665, 0.0002], ["N", 0.1644, 0.667, 0.0136], ["N", 0.3311, 0.9985, 0.0138], ["N", 0.1641, 0.1675, 0.0128], ["N", 0.3332, 0.4976, 0.014], ["N", 0.5033, 0.8359, 0.0143], ["N", 0.4997, 0.3298, 0.014], ["N", 0.6662, 0.6667, 0.0128], ["N", 0.8322, 0.9975, 0.0125], ["N", 0.6679, 0.1667, 0.0142], ["N", 0.836, 0.5014, 0.0125], ["N", 0.9976, 0.8329, 0.013], ["N", 0.0013, 0.3347, 0.0134], ["Ga", 0.1651, 0.6667, 0.0547], ["Ga", 0.3324, 0.9994, 0.0549], ["Ga", 0.1658, 0.1668, 0.0543], ["Ga", 0.3329, 0.4985, 0.055], ["Ga", 0.5016, 0.8342, 0.0553], ["Ga", 0.4999, 0.3327, 0.055], ["Ga", 0.6671, 0.6672, 0.0543], ["Ga", 0.8333, 0.9993, 0.054], ["Ga", 0.6673, 0.1669, 0.0551], ["Ga", 0.8343, 0.5008, 0.0543], ["Ga", 0.9995, 0.8335, 0.0542], ["Ga", 0.0006, 0.3341, 0.0545], ["N", 0.0, 0.5, 0.0683], ["N", 0.1667, 0.8333, 0.0683], ["N", 0.0, 0.0, 0.0683], ["N", 0.1667, 0.3333, 0.0683], ["N", 0.3333, 0.6667, 0.0683], ["N", 0.3333, 0.1667, 0.0683], ["N", 0.5, 0.5, 0.0683], ["N", 0.6667, 0.8333, 0.0683], ["N", 0.5, 0.0, 0.0683], ["N", 0.6667, 0.3333, 0.0683], ["N", 0.8333, 0.6667, 0.0683], ["N", 0.8333, 0.1667, 0.0683], ["Ga", 0.0, 0.5, 0.1097], ["Ga", 0.1667, 0.8333, 0.1097], ["Ga", 0.0, 0.0, 0.1097], ["Ga", 0.1667, 0.3333, 0.1097], ["Ga", 0.3333, 0.6667, 0.1097], ["Ga", 0.3333, 0.1667, 0.1097], ["Ga", 0.5, 0.5, 0.1097], ["Ga", 0.6667, 0.8333, 0.1097], ["Ga", 0.5, 0.0, 0.1097], ["Ga", 0.6667, 0.3333, 0.1097], ["Ga", 0.8333, 0.6667, 0.1097], ["Ga", 0.8333, 0.1667, 0.1097], ["N", 0.1667, 0.6667, 0.1232], ["N", 0.3333, 1.0, 0.1232], ["N", 0.1667, 0.1667, 0.1232], ["N", 0.3333, 0.5, 0.1232], ["N", 0.5, 0.8333, 0.1232], ["N", 0.5, 0.3333, 0.1232], ["N", 0.6667, 0.6667, 0.1232], ["N", 0.8333, 1.0, 0.1232], ["N", 0.6667, 0.1667, 0.1232], ["N", 0.8333, 0.5, 0.1232], ["N", 0.0, 0.8333, 0.1232], ["N", 1.0, 0.3333, 0.1232], ["Ga", 0.1667, 0.6667, 0.1645], ["Ga", 0.3333, 1.0, 0.1645], ["Ga", 0.1667, 0.1667, 0.1645], ["Ga", 0.3333, 0.5, 0.1645], ["Ga", 0.5, 0.8333, 0.1645], ["Ga", 0.5, 0.3333, 0.1645], ["Ga", 0.6667, 0.6667, 0.1645], ["Ga", 0.8333, 1.0, 0.1645], ["Ga", 0.6667, 0.1667, 0.1645], ["Ga", 0.8333, 0.5, 0.1645], ["Ga", 0.0, 0.8333, 0.1645], ["Ga", 1.0, 0.3333, 0.1645], ["N", 0.0, 0.5, 0.178], ["N", 0.1667, 0.8333, 0.178], ["N", 0.0, 0.0, 0.178], ["N", 0.1667, 0.3333, 0.178], ["N", 0.3333, 0.6667, 0.178], ["N", 0.3333, 0.1667, 0.178], ["N", 0.5, 0.5, 0.178], ["N", 0.6667, 0.8333, 0.178], ["N", 0.5, 0.0, 0.178], ["N", 0.6667, 0.3333, 0.178], ["N", 0.8333, 0.6667, 0.178], ["N", 0.8333, 0.1667, 0.178], ["Ga", 0.0, 0.5, 0.2193], ["Ga", 0.1667, 0.8333, 0.2193], ["Ga", 0.0, 0.0, 0.2193], ["Ga", 0.1667, 0.3333, 0.2193], ["Ga", 0.3333, 0.6667, 0.2193], ["Ga", 0.3333, 0.1667, 0.2193], ["Ga", 0.5, 0.5, 0.2193], ["Ga", 0.6667, 0.8333, 0.2193], ["Ga", 0.5, 0.0, 0.2193], ["Ga", 0.6667, 0.3333, 0.2193], ["Ga", 0.8333, 0.6667, 0.2193], ["Ga", 0.8333, 0.1667, 0.2193], ["N", 0.1667, 0.6667, 0.2328], ["N", 0.3333, 1.0, 0.2328], ["N", 0.1667, 0.1667, 0.2328], ["N", 0.3333, 0.5, 0.2328], ["N", 0.5, 0.8333, 0.2328], ["N", 0.5, 0.3333, 0.2328], ["N", 0.6667, 0.6667, 0.2328], ["N", 0.8333, 1.0, 0.2328], ["N", 0.6667, 0.1667, 0.2328], ["N", 0.8333, 0.5, 0.2328], ["N", 0.0, 0.8333, 0.2328], ["N", 1.0, 0.3333, 0.2328], ["H", 0.3333, 1.0, 0.2544], ["H", 0.1667, 0.1667, 0.2544], ["H", 0.3333, 0.5, 0.2544], ["H", 0.5, 0.8333, 0.2544], ["H", 0.6667, 0.6667, 0.2544], ["H", 0.6667, 0.1667, 0.2544], ["H", 0.8333, 0.5, 0.2544], ["H", 0.0, 0.8333, 0.2544], ["H", 1.0, 0.3333, 0.2544], ["In", 0.5117, 0.8372, 0.6516], ["O", 0.4397, 0.805, 0.7443], ["Hf", 0.2454, 0.5304, 0.9347], ["O", 0.1826, 0.403, 0.7917], ["Hf", 0.1842, 0.6842, 0.6532], ["N", 0.882, 0.383, 0.7375], ["O", 0.1278, 0.5073, 0.6806], ["Hf", 0.2928, 0.3329, 0.7674], ["O", 0.6658, 0.3147, 0.9618], ["O", 0.4278, 0.6948, 0.8528], ["O", 0.0654, 0.7262, 0.682], ["O", 0.9373, 0.6604, 0.7317], ["In", 0.9946, 0.6588, 0.9367], ["In", 0.7513, 0.0184, 0.8824], ["In", 0.6992, 0.2103, 0.8174], ["In", 0.5018, 0.5914, 0.8773], ["Hf", 0.6165, 0.6091, 0.7771], ["O", 0.8232, 0.3644, 0.8495], ["Hf", 0.5063, 0.4215, 0.7143], ["O", 0.2567, 0.7161, 0.9188], ["O", 0.6237, 0.0241, 0.7933], ["O", 0.3212, 0.9413, 0.7945], ["In", 0.2547, 0.516, 0.8308], ["O", 0.8383, 0.6586, 0.632], ["O", 0.6425, 0.8106, 0.9585], ["O", 0.3324, 0.1696, 0.6328], ["O", 0.5711, 0.1336, 0.738], ["In", 0.8249, 0.3132, 0.9353], ["O", 0.3295, 0.1557, 0.9616], ["N", 0.9371, 0.9135, 0.6912], ["O", 0.0939, 0.5779, 0.8498], ["O", 0.559, 0.9548, 0.9019], ["Hf", 0.4105, 0.2857, 0.8269], ["O", 0.2822, 0.9311, 0.7436], ["In", 0.4697, 0.8324, 0.9372], ["O", 0.3161, 0.0106, 0.6781], ["N", 0.6865, 0.6158, 0.8977], ["O", 0.3792, 0.4233, 0.8504], ["Hf", 0.7545, 0.2002, 0.7133], ["O", 0.8183, 0.6582, 0.9589], ["Hf", 0.3098, 0.3222, 0.6572], ["N", 0.8927, 0.2074, 0.903], ["O", 0.5236, 0.2529, 0.8575], ["Hf", 0.9267, 0.5664, 0.8254], ["O", 0.5994, 0.0973, 0.6837], ["O", 0.5384, 0.2353, 0.8001], ["O", 0.3663, 0.4557, 0.6917], ["O", 0.4479, 0.6164, 0.9193], ["O", 0.9101, 0.1769, 0.6847], ["O", 0.3186, 0.698, 0.8017], ["In", 0.6661, 0.5063, 0.65], ["In", 0.8555, 0.9944, 0.6544], ["O", 0.5094, 0.4841, 0.9622], ["In", 0.0784, 0.1373, 0.868], ["O", 0.332, 0.6852, 0.6283], ["O", 0.4932, 0.0033, 0.6297], ["N", 0.0385, 0.7996, 0.9016], ["Hf", 0.9851, 0.378, 0.8758], ["Hf", 0.4891, 0.1599, 0.9432], ["O", 0.0722, 0.3057, 0.8483], ["O", 0.0428, 0.6492, 0.7848], ["O", 0.2838, 0.1746, 0.7901], ["O", 0.2316, 0.1245, 0.8441], ["Hf", 0.8239, 0.7368, 0.7142], ["Hf", 0.6405, 0.6415, 0.941], ["In", 0.0282, 0.3794, 0.7647], ["O", 0.1591, 0.3372, 0.6348], ["O", 0.4757, 0.4717, 0.6317], ["Hf", 0.8424, 0.5165, 0.7634], ["O", 0.6138, 0.769, 0.7951], ["In", 0.0147, 0.11, 0.7126], ["O", 0.3275, 0.9146, 0.8569], ["Hf", 0.9773, 0.3407, 0.655], ["Hf", 0.2473, 0.7583, 0.7692], ["O", 0.341, 0.6736, 0.9656], ["Hf", 0.4881, 0.0717, 0.8788], ["In", 0.2017, 0.9423, 0.8264], ["O", 0.8657, 0.3923, 0.7957], ["O", 0.4565, 0.4441, 0.7965], ["In", 0.1839, 0.7447, 0.8813], ["N", 0.3653, 0.769, 0.6841], ["O", 0.0217, 0.9946, 0.6321], ["O", 0.4341, 0.5201, 0.7447], ["O", 0.3904, 0.2543, 0.74], ["O", 0.7743, 0.5928, 0.795], ["O", 0.7861, 0.5776, 0.8502], ["O", 0.1447, 0.8319, 0.9607], ["Hf", 0.8814, 0.7641, 0.8733], ["O", 0.1737, 0.1538, 0.6798], ["O", 0.7216, 0.7691, 0.7443], ["In", 0.5087, 0.8518, 0.8214], ["O", 0.1669, 0.3531, 0.9592], ["O", 0.645, 0.3176, 0.6315], ["O", 0.1662, 0.8366, 0.6319], ["O", 0.3577, 0.0405, 0.9114], ["O", 0.8534, 0.3832, 0.6826], ["O", 0.0159, 0.7794, 0.8387], ["In", 0.649, 0.9125, 0.7599], ["In", 0.3497, 0.6187, 0.7143], ["N", 0.68, 0.8391, 0.6349], ["O", 0.0072, 0.0063, 0.9592], ["O", 0.0265, 0.5122, 0.6304], ["O", 0.845, 0.1725, 0.9617], ["O", 0.1118, 0.2576, 0.7438], ["O", 0.0079, 0.4976, 0.9583], ["O", 0.6783, 0.5867, 0.6914], ["O", 0.7981, 0.0678, 0.7338], ["O", 0.1588, 0.4615, 0.898], ["O", 0.6224, 0.2408, 0.9079], ["Hf", 0.0041, 0.5457, 0.7067], ["O", 0.6265, 0.0487, 0.85], ["In", 0.7002, 0.4255, 0.8821], ["In", 0.1535, 0.9845, 0.9311], ["Hf", 0.4178, 0.1147, 0.7661], ["O", 0.1662, 0.5881, 0.7378], ["O", 0.6642, 0.4939, 0.745], ["In", 0.4125, 0.9451, 0.71], ["In", 0.0065, 0.1692, 0.9369], ["Hf", 0.4934, 0.1491, 0.655], ["O", 0.1435, 0.1462, 0.9091], ["Hf", 0.1199, 0.9463, 0.6642], ["N", 0.8781, 0.9435, 0.868], ["O", 0.8581, 0.1776, 0.6302], ["O", 0.4964, 0.3177, 0.6781], ["O", 0.8956, 0.4811, 0.9046], ["O", 0.4994, 0.0057, 0.9623]]}, "definitions": "The barrier for holes is the channel's valence edge less the insulator's, and that for electrons is the insulator's conduction edge less the channel's. By our own rule, the glass's valence edge passes over one filled level for every 20 anions, which in oxides usually puts it 0.2 to 0.7 eV under the highest, and with nitrogen can put it further. Its conduction edge passes over up to as many empty levels that are spread over fewer than ten atoms.", "run_times": ["r²SCAN and HSE06 on the channel's crystal (4 atoms): 11 s on 16 vCPUs (Intel Xeon).", "melt, quench and vibrations of the glass with PET-MAD, 6 runs (112 atoms): 1,562 to 2,369 s each on 4 vCPUs (AMD EPYC, Intel Xeon).", "r²SCAN relaxation of the glass in the DFT code, 6 runs (112 atoms): 341 to 787 s each on 16 vCPUs (Intel Xeon).", "levels of the glass in the DFT code, once with HSE06 and twice with dielectric-dependent PBE0, 6 runs (112 atoms): 690 to 1,390 s each on 16 vCPUs (Intel Xeon).", "melt and quench of the insulator on the channel with PET-MAD, 10 runs (294 atoms): 1,203 to 3,436 s each on 16 vCPUs (AMD EPYC).", "r²SCAN relaxation of the stack in the DFT code, 10 runs (384 atoms): 500 to 1,212 s each on 16 vCPUs (Intel Xeon)."]}